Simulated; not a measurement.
{"formula": "C12H14N2O4SZn", "space_group": "P-1", "property": "effective masses", "method": {"name": "r²SCAN+rVV10 without spin–orbit coupling or phonons, as the bare bands' conductivity masses, averaged over each edge's carriers at 300 K", "program": "The DFT code and BoltzTraP2 26.3.1"}, "notes": ["A carrier's mass is the harmonic mean over directions.", "The distance to the next band is the least at one k-point, among the states within 0.1 eV of the edge.", "A density-of-states mass gives the effective density of states at 300 K, and can lie under the conductivity mass where a band isn't parabolic.", "Values are capped at 50 mₑ. A heavier mass is only rough, and the interpolation's noise can make it far too light.", "Coordinates of k are in the reciprocal axes of the conventional cell.", "The remaining notes are on the crystal's structure and ground state.", "In a crystal of molecules, the gap in r²SCAN+rVV10 was typically 35 to 45% narrower than by G₀W₀ in our tests."], "structure": {"cell": {"a": 7.171, "b": 9.531, "c": 10.947, "alpha": 114.02, "beta": 96.45, "gamma": 105.31}, "sites": [["N", "2i", 0.0878, 0.3287, 0.3817], ["N", "2i", 0.2506, 0.4581, 0.6488], ["H", "2i", 0.0223, 0.7426, 0.9484], ["H", "2i", 0.1047, 0.8698, 0.7926], ["H", "2i", 0.1459, 0.6286, 0.1234], ["H", "2i", 0.1652, 0.1421, 0.7772], ["H", "2i", 0.2756, 0.0303, 0.009], ["H", "2i", 0.2285, 0.0268, 0.1649], ["H", "2i", 0.2301, 0.4698, 0.0231], ["H", "2i", 0.2711, 0.4317, 0.8255], ["H", "2i", 0.3065, 0.0563, 0.7196], ["H", "2i", 0.3982, 0.649, 0.1692], ["H", "2i", 0.394, 0.6782, 0.4046], ["H", "2i", 0.4233, 0.9655, 0.1022], ["H", "2i", 0.481, 0.7912, 0.6147], ["H", "2i", 0.5123, 0.7167, 0.9761], ["Zn", "2i", 0.0724, 0.2241, 0.5162], ["C", "2i", 0.0026, 0.2525, 0.2464], ["C", "2i", 0.0495, 0.324, 0.1612], ["C", "2i", 0.1918, 0.4802, 0.2167], ["C", "2i", 0.2232, 0.4802, 0.438], ["C", "2i", 0.2464, 0.561, 0.1279], ["C", "2i", 0.2798, 0.5584, 0.3581], ["C", "2i", 0.3078, 0.5551, 0.5884], ["C", "2i", 0.3219, 0.5169, 0.7842], ["C", "2i", 0.344, 0.0517, 0.1119], ["C", "2i", 0.4375, 0.7148, 0.6645], ["C", "2i", 0.4542, 0.6744, 0.8665], ["C", "2i", 0.4857, 0.2232, 0.194], ["O", "2i", 0.03, 0.826, 0.3174], ["O", "2i", 0.2225, 0.8955, 0.5362], ["O", "2i", 0.261, 0.1089, 0.4602], ["O", "2i", 0.2862, 0.1245, 0.8082], ["S", "2i", 0.2421, 0.9292, 0.4099]], "relaxed_in": "r²SCAN+rVV10", "starting_structure": "a measured one from the Crystallography Open Database"}, "values": {"electron_mass_mₑ": 4.5, "electron_masses_by_direction_mₑ": {"at 19° from the normal to the ab plane": 2.4, "at 5° from a": 4.7, "at 17° from [01−1]": 27}, "electron_density_of_states_mass_mₑ": 4.4, "effective_density_of_conduction_states_at_300_K_per_cm3": 2.3e+20, "conduction_bottom_at": "Γ", "distance_to_the_next_conduction_band_eV": 0.05, "hole_mass_mₑ": 13, "hole_masses_by_direction_mₑ": {"along a": 4.5, "at 17° from b": "over 50", "at 7° from the normal to the ab plane": "over 50"}, "hole_density_of_states_mass_mₑ": 11, "effective_density_of_valence_states_at_300_K_per_cm3": 8.7e+20, "valence_top_at": "zone-boundary point k = (0, 0.5, 0)", "distance_to_the_next_valence_band_eV": 0.7}, "ground_state": {"method": "r²SCAN+rVV10", "program": "dft", "energy_above_hull_meV_per_atom": 181, "magnetic_order": "none"}, "notes_on_the_results": {"notes": ["The valence band comes within 0.02 eV of its top at Γ too.", "Holes, whose edge lies at the zone-boundary point k = (0, 0.5, 0): 4.49 mₑ along a, 760 at 17° from b and 1500 at 7° from the normal to the ab plane, with a harmonic mean of 13.4. Their band comes within 0.02 eV of that edge at Γ, where the gap counts as direct. Their density-of-states mass, with all bands and valleys, is 10.6 mₑ. At the edge's own wavevector, the next band lies 0.79 eV lower. Among the states within 0.1 eV of the edge, that vertical distance falls to about 0.70 eV.", "The remaining notes are on the crystal's structure and ground state.", "Its volume ends 6% smaller than in the measured structure from which it began. The calculation leaves out thermal and zero-point expansion."], "on_the_method": {"known_error": "We have no test on crystals of molecules or on bands as narrow as its electrons' and holes', whose masses depend strongly on the functional, and whose real carriers often hop as small polarons."}}, "run_times": {"this_property": ["r²SCAN+rVV10 single point with band energies, 5 runs (68 atoms, 24 k-points): from 13 s (bands at 50 k-points) to 93 s (bands at 252 k-points) on 16 vCPUs, summing to 3.7 min.", "BoltzTraP2, band interpolation and Boltzmann transport (68 atoms, 3 bands, 273 irreducible k-points): 3 s on 4 vCPUs (AMD EPYC).", "Together these used 59 vCPU-minutes."]}}